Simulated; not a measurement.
{"formula": "SnNb2O6", "space_group": "C2/c", "property": "Seebeck coefficient against doping and temperature", "of": {"carriers": "holes"}, "method": {"name": "Boltzmann equation at a constant relaxation time, on HSE06's bands with spin–orbit coupling, as our own script fitted them to its levels and r²SCAN's", "program": "The DFT code and BoltzTraP2 26.3.1", "known_error": "In our only tests with gaps over 1 eV in r²SCAN, on three oxides and TiCoSb, whose gaps reach 2.2 eV, it fell short of all 14 measured coefficients, typically by a third. Our checks add no k-points between the lines that a note describes, so a value can occasionally be off by several times what they show, above all where many bands cross near an edge, as in a supercell."}, "notes": ["Each mass is that of one parabolic band with as many holes and the same conductivity or Seebeck coefficient.", "The values without an axis are for grains of all orientations side by side. In so low a symmetry the axes are the conductivity's principal ones, which are found anew at each doping and temperature.", "While one sign of carrier conducts, the coefficient depends on how the relaxation time changes with energy, and not on its length. The second set of values has scattering in proportion to the density of states, which in doped crystals missed measurements by more, nearly always falling short, and sometimes had the wrong sign.", "The highest power factor is sought among the dopings of 10¹⁷ to 10²¹ per cm³ that give the coefficient the carriers' own sign, and leave the Fermi level within 0.5 eV of the gap.", "Doping only moves the Fermi level in the static crystal's bands, which is crude at 10²¹ per cm³. Phonon drag and polarons are left out, and whether the crystal can be so doped or so heated isn't calculated.", "The remaining notes are on the crystal's structure and ground state.", "The gap in r²SCAN is typically 20 to 30% too narrow, by our tests."], "structure": {"cell": {"a": 17.168, "b": 4.892, "c": 5.586, "beta": 91.39}, "sites": [["Sn", "4e", 0, 0.2273, 0.25], ["Nb", "8f", 0.1699, 0.2407, 0.6749], ["O", "8f", 0.0729, 0.0804, 0.5929], ["O", "8f", 0.1435, 0.4602, 0.9269], ["O", "8f", 0.2191, 0.0609, 0.3508]], "relaxed_in": "r²SCAN", "starting_structure": "a measured one from the Crystallography Open Database"}, "values": {"net_doping_per_cm3": [1e+18, 1e+19, 1e+20, 1e+21], "seebeck_coefficient_microvolt_per_K": {"300 K": [539, 342, 156, 36], "600 K": [622, 424, 231, 70], "900 K": [670, 472, 276, 99]}, "seebeck_coefficient_with_scattering_by_density_of_states_microvolt_per_K": {"300 K": [497, 301, 119, 4], "600 K": [575, 377, 184, 21], "900 K": [619, 421, 225, 46]}, "seebeck_coefficient_by_axis_microvolt_per_K": {"best conducting": {"300 K": [535, 338, 152, 31], "600 K": [614, 416, 222, 61], "900 K": [659, 461, 265, 90]}, "second": {"300 K": [544, 347, 161, 40], "600 K": [632, 434, 240, 76], "900 K": [682, 484, 288, 102]}, "third": {"300 K": [561, 364, 177, 55], "600 K": [655, 457, 263, 102], "900 K": [707, 509, 312, 131]}}, "conductivity_over_relaxation_time_1e18_per_ohm_m_s": {"300 K": [0.028, 0.27, 2.7, 19], "600 K": [0.024, 0.24, 2.3, 17], "900 K": [0.021, 0.21, 2.0, 15]}, "conductivity_over_relaxation_time_by_axis_1e18_per_ohm_m_s": {"best conducting": {"300 K": [0.059, 0.59, 5.6, 36], "600 K": [0.05, 0.49, 4.7, 32], "900 K": [0.04, 0.4, 3.9, 27]}, "second": {"300 K": [0.017, 0.17, 1.7, 14], "600 K": [0.016, 0.16, 1.6, 13], "900 K": [0.014, 0.14, 1.4, 11]}, "third": {"300 K": [0.0064, 0.065, 0.68, 7.7], "600 K": [0.0071, 0.071, 0.72, 7.4], "900 K": [0.0071, 0.071, 0.71, 6.8]}}, "fermi_level_below_the_valence_band_top_eV": {"300 K": [-0.1, -0.04, 0.04, 0.22], "600 K": [-0.25, -0.13, 0.0, 0.21], "900 K": [-0.43, -0.25, -0.07, 0.18]}, "conductivity_mass_in_electron_masses": {"300 K": [1.0, 1.0, 1.1, 1.5], "600 K": [1.2, 1.2, 1.2, 1.6], "900 K": [1.4, 1.4, 1.4, 1.9]}, "seebeck_mass_in_electron_masses": {"300 K": [1.4, 1.4, 1.4, 1.2], "600 K": [1.4, 1.4, 1.3, 1.2], "900 K": [1.3, 1.3, 1.3, 1.2]}, "highest_power_factor_over_relaxation_time_1e10_W_per_m_K2_s": {"300 K": 6.5, "600 K": 14, "900 K": 20}, "doping_at_that_power_factor_per_cm3": {"300 K": 1e+20, "600 K": 2e+20, "900 K": 4e+20}, "seebeck_coefficient_at_that_power_factor_microvolt_per_K": {"300 K": 148, "600 K": 162, "900 K": 174}, "gap_of_these_bands_eV": 2.49}, "ground_state": {"method": "r²SCAN", "program": "dft", "energy_above_hull_meV_per_atom": 0, "magnetic_order": "none"}, "notes_on_the_results": {"notes": ["The bands are r²SCAN's, corrected by a fit to HSE06's own levels at 36 k-points. Near the edges the fit misses a point that is left out of it by about 2 meV, on average.", "The bands have a gap of 2.49 eV, against a gap of 1.93 eV in r²SCAN with spin–orbit coupling.", "Within 0.3 eV of their top, the valence bands have maxima at the zone-boundary point k = (1, 0, 0) (one valley). Here k is in the reciprocal axes of the conventional cell. Valleys with a barrier of under 15 meV between them count as one. Where two bands cross, the interpolation can make the crossing look like a valley.", "The sums count the calculated bands' states within 1.2 eV of the band edges, with BoltzTraP2's limit on the Fermi function's argument (fd._FD_XMAX) set to 60. For the second set, our script finds the mean squared velocity at each energy in bins of 0.005 meV, on up to eight randomly shifted k-meshes.", "BoltzTraP2 interpolated the bands from 1,317 k-points that symmetry leaves distinct, and misses further points near the edges by about 1 meV. The crystal's lattice planes lie up to 8.6 Å apart, so each k-point near a band edge was put on a line of 16 across the zone, at right angles to those planes. As a check, the sums were repeated with lines of half as many, and with a Fourier series that is smoother from one line to the next, each time with other random shifts. That changes the given tables of Seebeck coefficients and conductivities by 1% or less, with a coefficient's size taken as at least 86 μV/K and at most 500."]}, "run_times": {"this_property": ["r²SCAN+SOC single point with band energies, 18 runs (18 atoms, 36 k-points): from 35 s (bands at 32 k-points) to 5.5 min (bands at 92 k-points) on 16 vCPUs, summing to 58 min.", "Gaussian-process model of a hybrid's correction to the bands, 3 runs: 1 s each on 4 vCPUs (Intel Xeon), summing to 3 s.", "HSE06+SOC single point with band energies, 2 runs (18 atoms, 15 k-points, light settings): 6.0 min (bands at 12 k-points) and 18 min (bands at 18 k-points) on 16 vCPUs.", "BoltzTraP2, band interpolation and Boltzmann transport, 3 runs (18 atoms, 8 bands): from 25 s to 31 s (both of those: 1,317 irreducible k-points) on 4 vCPUs (AMD EPYC), summing to 83 s.", "BoltzTraP2, band interpolation and search for valleys (18 atoms, 8 bands, 226 irreducible k-points): 7 s on 4 vCPUs (AMD EPYC).", "Together these used 22 vCPU-hours."]}}